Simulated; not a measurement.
{"formula": "La2ScRh4Ga3", "space_group": "P-4m2", "property": "relaxed structure and formation energy", "method": {"name": "r²SCAN", "program": "dft", "known_error": "On alloys and other crystals with few anions or none in our tests, it missed measured formation enthalpies by 0.05 eV per atom and volumes by 1.5% on average. Its competing phases and elements may have used any of our builds. Put on one zero, their energies agreed within 0.13 meV per atom in nine of ten, but about one magnetic run in fifty ended in another state."}, "notes": ["A learned potential took the relaxation's first steps, and DFT finished it. No distortion of lower symmetry was looked for, except any that an order of spins or orbitals brings, so the crystal may be unstable against one.", "The hull is built from a list of measured and predicted phases of these elements, in the same method. Most of those were relaxed by a learned potential and then loosely by DFT, which in a few left the potential's cell as it was.", "In our tests the cohesive energies of 22 transition metals missed by 0.4 eV per atom on average, and a compound carries its elements' errors in proportion.", "The states at the Fermi level are averaged over about 0.1 eV.", "A label such as Rh1 counts that element's sites, in the structure's order.", "The formation energy is relative to double hcp La, hcp Sc (ferromagnetic in r²SCAN, unlike the real metal; the moments lower that metal by about 40 meV per Sc atom), fcc Rh and α-Ga.", "Our list of phases has no other structure of this formula, so none was compared."], "values": {"formation_energy_eV_per_atom": -0.897, "energy_above_hull_meV_per_atom": 48, "cohesive_energy_eV_per_atom": 5.11, "band_gap_eV": 0.0, "states_at_fermi_level_per_eV_per_atom": 0.63, "unenhanced_sommerfeld_coefficient_mJ_per_K2_per_mol_of_atoms": 1.48, "density_g_per_cm3": 8.06, "volume_Å3_per_atom": 19.45, "magnetic_order": "none", "dimensions_of_bonding": 3, "is_polar": false, "nearest_neighbours_Å": {"Rh–Ga": 2.47, "Sc–Rh": 2.63, "La–Ga": 3.25}, "neighbours": {"La": "6 Ga (4 at 3.25 and 2 at 3.59 Å), 8 Rh (4 at 3.25 and 4 at 3.31 Å) and 2 Sc at 3.59 Å", "Sc": "4 Rh at 2.63 Å, 4 Ga at 3.02 Å and 4 La at 3.59 Å [distorted cuboctahedron]", "Rh1 and Rh2": "4 Ga at 2.47 Å, 4 Rh at 3.02 Å and 4 La at 3.25 Å [distorted cuboctahedron]", "Rh3": "3 Ga (1 at 2.56 and 2 at 2.63 Å), 2 Sc at 2.63 Å and 4 La at 3.31 Å", "Ga1": "4 Rh at 2.63 Å, 4 Sc at 3.02 Å and 4 La at 3.59 Å [distorted cuboctahedron]", "Ga2": "5 Rh (4 at 2.47 and 1 at 2.56 Å) and 4 La at 3.25 Å"}, "shortest_distances_of_other_pairs_Å": {"Ga–Ga": 3.92}, "lowest_mixture_of_other_formulas": [{"formula": "LaRhGa", "space_group": "Pnma", "share_of_atoms": 0.6, "formation_energy_eV_per_atom": -0.883, "structure_is_by_analogy": true}, {"formula": "ScRh2Ga", "space_group": "Fm-3m", "share_of_atoms": 0.4, "formation_energy_eV_per_atom": -1.038, "structure_is_from": "the Materials Project"}], "energy_above_that_mixture_meV_per_atom": 48}, "structure": {"cell": {"a": 4.265, "c": 10.69}, "sites": [["La", "2g", 0, 0.5, 0.2702], ["Sc", "1a", 0, 0, 0], ["Rh", "1c", 0.5, 0.5, 0.5], ["Rh", "1d", 0, 0, 0.5], ["Rh", "2g", 0, 0.5, 0.8565], ["Ga", "1b", 0.5, 0.5, 0], ["Ga", "2g", 0, 0.5, 0.6175]], "relaxed_in": "r²SCAN", "before_relaxation": {"source": "a calculated one from the Alexandria database", "space_group": "P-4m2", "cell": {"a": 4.28, "c": 10.795}, "sites": [["La", "2g", 0, 0.5, 0.2697], ["Sc", "1a", 0, 0, 0], ["Rh", "1c", 0.5, 0.5, 0.5], ["Rh", "1d", 0, 0, 0.5], ["Rh", "2g", 0, 0.5, 0.8558], ["Ga", "1b", 0.5, 0.5, 0], ["Ga", "2g", 0, 0.5, 0.6192]]}}, "notes_on_the_results": {"notes": ["No lower state came from starting with parallel spins."]}, "run_times": {"relaxation_and_ground_state": ["The learned potential PET-MAD, first guess at the structure, which DFT may not use (10 atoms): 15 s on 4 vCPUs (AMD EPYC).", "r²SCAN single point, 5 runs (10 atoms): from 11 s (192 k-points, light settings) to 26 s (192 k-points, spin-polarised, light settings) on 4 vCPUs (AMD EPYC), summing to 1.8 min.", "r²SCAN relaxation (10 atoms, 196 k-points, 5 steps): 29 s on 4 vCPUs (AMD EPYC).", "r²SCAN single point with band energies (10 atoms, 256 k-points, bands at 130 k-points): 12 s on 16 vCPUs (AMD EPYC).", "Together these used 13 vCPU-minutes."]}}